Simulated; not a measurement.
{"formula": "CuPt2S4", "space_group": "P2/m", "property": "point defect", "of": {"defect": "Cl on S's site", "site": ["S", "2m", 0.2468, 0, 0.755]}, "method": {"name": "DD-RSH-CAM supercell at one k-point, with the atoms held where r²SCAN left them after a search in PBEsol, and corrected for its size", "program": "VASP 6.6.1, with our DFT code for the band gap and the permittivities, and pydefect 0.10.1 for the correction", "known_error": "Seventeen donors' levels were 0.19 eV from measured ones on average, but the six deeper than 0.1 eV were 0.4 off and the worst 1.7."}, "notes": ["Only the nearest neighbours are listed, so longer bonds may be left out.", "The remaining notes are on the crystal's structure and ground state.", "r²SCAN puts Cu's and Ag's filled d levels too high, so such a compound's gap is typically 0.6 to 1.1 eV too narrow, and can close."], "structure": {"cell": {"a": 6.23, "b": 6.931, "c": 6.417, "beta": 115.22}, "sites": [["Cu", "2m", 0.1612, 0, 0.3577], ["Pt", "1b", 0, 0.5, 0], ["Pt", "1h", 0.5, 0.5, 0.5], ["Pt", "2j", 0.5, 0.2484, 0], ["S", "2m", 0.2468, 0, 0.755], ["S", "2n", 0.2366, 0.5, 0.783], ["S", "4o", 0.2834, 0.2676, 0.2308]], "relaxed_in": "r²SCAN", "starting_structure": "a calculated one from the Materials Project"}, "values": {"host_band_gap_eV": 0.85, "stable_charges": [1, 0], "transition_levels": [{"charges": "+1/0", "above_valence_band_eV": 0.75, "below_conduction_band_eV": 0.1}]}, "ground_state": {"method": "r²SCAN", "program": "our DFT code", "energy_above_hull_meV_per_atom": 0, "magnetic_order": "none"}, "notes_on_the_results": {"notes": ["Charges from +1 to −1 were calculated, in a supercell of 56 atoms whose images lie 9.7 Å apart. There, at one mean-value k-point, away from Γ, VASP relaxed 15 defect structures with PBEsol, and then, with r²SCAN, the best at each charge that the defect held. A relaxation stops, often at its first step in the second functional, once it is predicted to gain under 4 meV more in the first or 8 meV in the second, and that gain is counted. One that runs out of steps may have up to 50 meV left. The size correction (after Kumagai and Oba) uses a static permittivity of 14 to 25 by axis. Of three sites it is on the one that is lowest at a charge of +1, by 0.34 and 0.75 eV in PBEsol. Its other charges were started only there, and on another site its levels may differ.", "VASP then ran DD-RSH-CAM on three of the defect's structures and on the perfect cell, with the atoms held. Those are the states that were stable in r²SCAN or might become so, and the hybrid hasn't tested any other charge. The valence-band top is the perfect cell's highest level, moved by r²SCAN's step from its k-point to the true top, and the gap of 0.9 eV is DD-RSH-CAM's by our DFT code. These values leave out spin–orbit coupling, which widens the ground state's gap by 0.07 eV. DD-RSH-CAM's share of exact exchange falls from 100% at short range to 6% at long range, which is the inverse of the crystal's electronic permittivity, and is half way between at 0.4 Å. Where a band edge is made of d levels whose shell isn't full, DD-RSH-CAM's gap can be far too wide: by 1 to 3 eV in the monoxides from MnO to NiO (Liu et al., 2020, J. Phys.: Condens. Matter 32, 015502). In our tests it is 0.7 eV too wide in TiO₂, whose shell is empty, and in LiCoO₂, whose cobalt has no moment, it is 6.5 eV where HSE06 gives 4.2. In our tests DD-RSH-CAM gives Cu₂O its measured gap, but makes those of CuCl, CuBr and CuI 0.5 to 0.8 eV too wide.", "As the Fermi level rises through the gap, the defect's charge goes from +1 to 0. (+1/0) lies 0.75 eV above the valence-band top and 0.10 eV below the conduction-band bottom. No negative state was found to be stable in the gap (though the crossing (0/−1) lies only 0.13 eV inside the conduction band).", "Counting from the valence-band top, the study from r²SCAN's energies, in HSE06's gap of 0.9 eV, has (+1/0) at 0.85 eV. That puts (+1/0) 0.06 eV below HSE06's conduction-band bottom.", "At a charge of +1, it has 2 Pt at 2.44 Å and 2 Cu at 2.75 to 2.96 Å, where S had 2 Cu at 2.33 to 2.37 Å and 2 Pt at 2.41 Å. At a charge of 0, with one unpaired electron and 74% of the atoms' spin on one Pt and one S, it has 2 Pt at 2.45 to 2.67 Å and 2 Cu at 2.57 to 2.75 Å, where S had 2 Cu at 2.33 to 2.37 Å and 2 Pt at 2.41 Å."]}, "run_times": {"this_property": ["Our DFT code, r²SCAN DFPT permittivity and Born charges with their ground state (14 atoms, 168 k-points, further k-points of its own for the field's response): 3.0 min on 16 vCPUs (AMD EPYC).", "Our DFT code, RPA@r²SCAN dielectric matrix at one q-point with its ground state (14 atoms, 4 k-points, 1,046 empty bands, 150 eV screening cutoff): 32 s on 16 vCPUs (AMD EPYC).", "Our DFT code, DD-RSH-CAM single point, 2 runs (14 atoms, 72 k-points): 3.9 to 4.1 min each on 16 vCPUs (AMD EPYC).", "Our DFT code, DD-RSH-CAM's screened stand-in single point with band energies (14 atoms, 72 k-points, bands at 6 k-points): 5.0 min on 16 vCPUs (AMD EPYC).", "Our DFT code, r²SCAN single point (14 atoms, 40 k-points): 9 s on 4 vCPUs (AMD EPYC).", "Our DFT code, HSE06 single point with band energies (14 atoms, 72 k-points, bands at 6 k-points): 4.0 min on 16 vCPUs (AMD EPYC).", "Our DFT code, HSE06 single point (14 atoms, 72 k-points): 3.0 min on 16 vCPUs (AMD EPYC).", "Our DFT code, r²SCAN single point with band energies (14 atoms, 90 k-points, bands at 4 k-points): 18 s on 4 vCPUs (AMD EPYC).", "Our DFT code, r²SCAN DFPT Γ-point phonons, permittivity and Born charges with their ground state (14 atoms, 168 k-points, further k-points of its own for the field's response): 4.8 min on 16 vCPUs (AMD EPYC).", "pydefect, finite-size charge corrections, 16 runs: 2 to 3 s each on 4 vCPUs, summing to 35 s.", "Its runs, timed or not, include those on the perfect crystal, and the semilocal search for the defect's structures."]}}